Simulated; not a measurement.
{"formula": "Cs3Nb2AsSe11", "space_group": "Cc", "property": "relaxed structure and ground state", "method": {"name": "r²SCANh", "program": "dft", "in_general": "The crystal is relaxed with density functional theory in a plane-wave PAW code, using r²SCANh, a hybrid of r²SCAN with a tenth of exact exchange, with spin. DFT starts from a learned potential's guess (PET-MAD or PET-OMat) where that lies near the starting structure, and from the starting structure too where the guess goes far. A few collinear magnetic orders are tried wherever a moment survives, and the relaxation keeps the starting symmetry unless such an order lowers it. All this is at 0 K, for perfectly ordered crystals, without zero-point energy, spin–orbit coupling, a Hubbard U or long-range dispersion forces. Here r²SCAN relaxes each crystal first and searches its magnetic orders. r²SCANh then relaxes it again on a coarser k-mesh, and its energy is corrected to the usual mesh by the change that r²SCAN shows between the two. That leaves an error of about 2 meV per atom in an insulator, and up to 20 in a metal. Where both functionals give a crystal no moments and a gap of over 0.15 eV, and r²SCAN shows that the coarser mesh displaces its structure, that is corrected in the same way."}, "values": {"volume_Å3_per_atom": 32.92, "density_g_per_cm3": 4.53, "formation_energy_eV_per_atom": -0.929, "band_gap_eV": 2.01, "least_direct_gap_eV": 2.11, "magnetic_order": "none"}, "structure": {"cell": {"a": 15.439, "b": 14.127, "c": 10.356, "beta": 97.62}, "sites": [["Cs", "4a", 0, 0.0684, 0], ["Cs", "4a", 0.1095, 0.42, 0.7597], ["Cs", "4a", 0.2529, 0.075, 0.6683], ["Nb", "4a", 0.1969, 0.232, 0.274], ["Nb", "4a", 0.3812, 0.2991, 0.0897], ["As", "4a", 0.4639, 0.1666, 0.8319], ["Se", "4a", 0.026, 0.1648, 0.6714], ["Se", "4a", 0.091, 0.3051, 0.0868], ["Se", "4a", 0.113, 0.337, 0.4281], ["Se", "4a", 0.1339, 0.0891, 0.3287], ["Se", "4a", 0.2056, 0.2116, 0.0238], ["Se", "4a", 0.296, 0.454, 0.0283], ["Se", "4a", 0.3001, 0.4023, 0.2434], ["Se", "4a", 0.3191, 0.26, 0.4692], ["Se", "4a", 0.3629, 0.1762, 0.2922], ["Se", "4a", 0.3957, 0.1162, 0.0183], ["Se", "4a", 0.3994, 0.3186, 0.8411]], "relaxed_in": "r²SCANh", "starting_structure": "a measured one from the Crystallography Open Database", "before_relaxation": {"space_group": "Cc", "cell": {"a": 15.254, "b": 13.748, "c": 10.187, "beta": 98.37}, "sites": [["Cs", "4a", 0, 0.0683, 0], ["Cs", "4a", 0.1088, 0.4239, 0.7581], ["Cs", "4a", 0.2521, 0.0761, 0.6726], ["Nb", "4a", 0.1986, 0.2302, 0.2736], ["Nb", "4a", 0.3805, 0.2973, 0.0875], ["As", "4a", 0.4662, 0.1649, 0.8272], ["Se", "4a", 0.0277, 0.1669, 0.6697], ["Se", "4a", 0.0895, 0.3078, 0.084], ["Se", "4a", 0.1156, 0.336, 0.4323], ["Se", "4a", 0.1316, 0.0873, 0.3293], ["Se", "4a", 0.2045, 0.2109, 0.0186], ["Se", "4a", 0.2949, 0.4583, 0.0279], ["Se", "4a", 0.3017, 0.4036, 0.2461], ["Se", "4a", 0.3247, 0.2558, 0.4738], ["Se", "4a", 0.3655, 0.17, 0.2918], ["Se", "4a", 0.3957, 0.1104, 0.0126], ["Se", "4a", 0.3973, 0.3198, 0.8341]]}}, "measured": ["Measured at an unlisted temperature: a = 15.254 Å, b = 13.748 Å, c = 10.187 Å and β = 98.37° (Do and Kanatzidis, Journal of Alloys and Compounds 381, 41, 2004; COD 1536475). The relaxed volume is 5.9% larger. In the measured cell, the relaxed fractional coordinates put every atom within 0.11 Å of its measured place."], "notes_on_the_results": {"notes": ["Relaxed Cs₃Nb₂AsSe₁₁: space group Cc, 34 atoms in the primitive cell, 32.92 Å³ per atom, 4.53 g/cm³", "Neighbours: Cs1 has 11 Se at 3.59 to 4.35 Å [1 more Se at 4.57 Å]. Cs2 has 11 Se at 3.64 to 4.36 Å and 1 As at 4.26 Å [1 more Se at 4.67 Å]. Cs3 has 10 Se at 3.51 to 4.37 Å and 1 As at 3.70 Å [2 more Se at 4.67 to 4.81 Å]. Nb1 has 7 Se at 2.34 to 2.93 Å [distorted NbSe₇ pentagonal bipyramid]. Nb2 has 7 Se at 2.34 to 2.98 Å [distorted NbSe₇ pentagonal bipyramid]. As has 3 Se (1 at 2.37, 1 at 2.38 and 1 at 2.43 Å) and 2 Cs at 3.70 and 4.26 Å. Se1 and Se4 have 1 Nb at 2.34 Å and 4 Cs at 3.51 to 3.90 Å. Se2 has 1 Se at 2.37 Å, 1 Nb at 2.58 Å (Se–Se–Nb 64°) and 3 Cs (1 at 3.69, 1 at 3.80 and 1 at 4.27 Å). Se3 has 1 As at 2.38 Å, 1 Nb at 2.64 Å (As–Se–Nb 105°) and 2 Cs at 3.64 and 3.85 Å. Se5 has 1 Se at 2.37 Å, 2 Nb at 2.63 and 2.98 Å and 4 Cs at 3.75 to 4.35 Å. Se6 and Se8 have 1 Se at 2.34 to 2.35 Å, 1 Nb at 2.59 to 2.61 Å (Se–Se–Nb 63 to 65°) and 2 Cs at 3.56 to 3.76 Å. Se7 has 1 Se at 2.34 Å, 2 Nb at 2.60 and 2.93 Å and 2 Cs at 3.82 and 3.89 Å. Se9 has 1 Se at 2.35 Å, 2 Nb at 2.66 and 2.77 Å and 2 Cs at 4.07 and 4.10 Å. Se10 and Se11 have 1 As at 2.37 to 2.43 Å, 1 Nb at 2.64 to 2.71 Å (As–Se–Nb 90 to 93°) and 3 Cs at 3.90 to 4.37 Å. The shortest Nb–Nb distance is 3.75 Å.", "Formation energy: −0.929 eV per atom, from bcc Cs (space group Im-3m), bcc Nb (space group Im-3m), grey As (space group R-3m) and trigonal Se (space group P3_121).", "Magnetism: no moments.", "r²SCAN had relaxed the crystal to 33.01 Å³ per atom.", "Band gap (r²SCANh): 2.01 eV, indirect, from Γ to a point near k = (0.85, 0, −0.53). The least direct gap is 2.11 eV, at a point near k = (0.83, 0, −0.5). On this structure r²SCAN's gap is 1.48 eV, and its least direct gap is 1.58 eV. Here k is in the reciprocal axes of the conventional cell."]}, "run_times": {"this_calculation": ["The learned potential PET-MAD, first guess at the structure, which DFT may not use (34 atoms): 17 s on 4 vCPUs (AMD EPYC).", "r²SCAN single point, 3 runs (34 atoms): from 37 s (12 k-points, spin-polarised) to 48 s (48 k-points) on 16 vCPUs, summing to 2.1 min.", "r²SCAN single point (34 atoms, 9 k-points): 21 s on 4 vCPUs (AMD EPYC).", "r²SCAN relaxation (34 atoms, 12 k-points, 9 steps): 84 s on 16 vCPUs (AMD EPYC).", "r²SCANh relaxation (34 atoms, 9 k-points, 7 steps): 3.9 min on 32 vCPUs (AMD EPYC).", "r²SCAN single point with band energies, 4 runs (34 atoms, 12 k-points): from 32 s (bands at 7 k-points) to 1.7 min (bands at 36 k-points) on 16 vCPUs (Intel Xeon), summing to 5.2 min.", "r²SCANh single point with band energies (34 atoms, 4 k-points, bands at 2 k-points): 78 s on 32 vCPUs (AMD EPYC).", "Together these used 5.1 vCPU-hours."]}}